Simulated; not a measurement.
{"formula": "KH3F4", "space_group": "R-3c", "property": "refractive index and optical absorption", "method": {"name": "r²SCAN by independent particles, moved to HSE06's gap, without excitons, local fields, phonons or spin–orbit coupling", "program": "dft", "known_error": "In our tests on 54 crystals with direct gaps over 1.2 eV, it missed the refractive index measured below the gap by 3% on average, while Abbe numbers were about a quarter too high, and absorption near the edge was often only half the measured."}, "notes": ["The onsets rest on HSE06's gap, which is too narrow in such halides, and leave out excitons, which lower a real edge and so take back part of that error. In our tests on five, that gap lay from 1.5 eV under the measured edge of absorption to 0.3 above it.", "The remaining notes are on the crystal's structure and ground state.", "The gap of a halide in r²SCAN is typically 25 to 35% too narrow, by our tests."], "values": {"refractive_index_at_long_wavelengths": 1.33, "electronic_permittivity": 1.77, "refractive_index_at_589_nm": 1.33, "refractive_index_at_589_nm_by_polarisation": {"across c": 1.35, "along c": 1.3}, "birefringence_at_long_wavelengths": 0.043, "birefringence_at_589_nm": 0.043, "abbe_number": 130, "onset_of_direct_absorption_at_1_per_μm_eV": 10.07, "onset_above_band_gap_eV": 0.08, "onset_of_direct_absorption_at_10_per_μm_eV": 10.72, "direct_absorption_at_589_nm_per_μm": 0, "efficiency_of_an_ideal_solar_cell_0.5_μm_thick_by_direct_absorption_percent": 0.0}, "structure": {"cell": {"a": 7.437, "c": 11.509}, "sites": [["K", "6b", 0, 0, 0], ["H", "18e", 0.1909, 0, 0.25], ["F", "6a", 0, 0, 0.25], ["F", "18e", 0.3226, 0, 0.25]], "relaxed_in": "r²SCAN", "starting_structure": "a measured one from the Crystallography Open Database"}, "ground_state": {"method": "r²SCAN", "program": "dft", "energy_above_hull_meV_per_atom": 0, "magnetic_order": "none"}, "notes_on_the_results": {"notes": ["Every transition is moved up by 1.46 eV, which makes the least direct gap 9.99 eV, as in HSE06. That is also its band gap.", "The transition across r²SCAN's least direct gap, at Γ, is weak: its Kane energy 2|p|²/m is 0.82 eV, as a mean over polarisations (0.00 across c and 2.5 along c). That is summed over the 2 transitions within about 0.03 eV of the lowest. The first transition at that point whose mean Kane energy is 1 eV or more lies 0.07 eV higher.", "The polarisations' onsets lie close together: their spread, from where one reaches 1 per μm to where all do, is 0.08 eV.", "Up to 17 eV, the mean ε₂, smoothed, has peaks of 1.3 at 14.1 eV and 0.96 at 15.9 eV."]}, "run_times": {"this_property": ["HSE06 single point with band energies (16 atoms, 32 k-points, bands at 1 k-point): 10 s on 16 vCPUs (AMD EPYC).", "r²SCAN single point with independent-particle optics, 2 runs (16 atoms, 108 k-points): 7 s (1 k-point for the optics, 38 empty bands) and 6.7 min (54 empty bands) on 4 vCPUs (AMD EPYC).", "Together these used 30 vCPU-minutes."]}}